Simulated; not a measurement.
{"formula": "Ca2IrH5", "space_group": "I4mm", "property": "refractive index and optical absorption", "method": {"name": "r²SCAN by independent particles, moved to HSE06's gap, without excitons, local fields, phonons or spin–orbit coupling", "program": "dft", "known_error": "In our tests on 54 crystals with direct gaps over 1.2 eV, it missed the refractive index measured below the gap by 3% on average, while Abbe numbers were about a quarter too high, and absorption near the edge was often only half the measured."}, "notes": ["If p, d or f levels of Ir form a band edge, spin–orbit coupling mixes them, which can brighten a weak or forbidden transition, though not one that parity forbids, and can shrink the spread between polarisations.", "The onsets share the error of HSE06's gap. In our tests on nine compounds of Pd, Pt or Ir without moments, none an oxide, fluoride or chloride, HSE06 missed the measured gap by 0.3 eV on average, either way.", "Coordinates of k are in the reciprocal axes of the conventional cell."], "values": {"refractive_index_at_long_wavelengths": 2.38, "electronic_permittivity": 5.66, "refractive_index_at_589_nm": 2.63, "refractive_index_at_589_nm_by_polarisation": {"across c": 2.57, "along c": 2.8}, "birefringence_at_long_wavelengths": 0.355, "birefringence_at_589_nm": 0.232, "abbe_number": null, "onset_of_direct_absorption_at_1_per_μm_eV": 1.6, "onset_above_band_gap_eV": 0.0, "onset_of_direct_absorption_at_10_per_μm_eV": 2.14, "direct_absorption_at_589_nm_per_μm": 9.5, "efficiency_of_an_ideal_solar_cell_0.5_μm_thick_by_direct_absorption_percent": 30.2}, "structure": {"cell": {"a": 5.029, "c": 7.429}, "sites": [["Ca", "4b", 0, 0.5, 0], ["Ir", "2a", 0, 0, 0.2455], ["H", "2a", 0, 0, 0.0102], ["H", "8c", 0.2349, 0.2349, 0.2563]], "relaxed_in": "r²SCAN", "starting_structure": "a calculated one, made by putting other elements into a structure from the Materials Project or the Crystallography Open Database and relaxing it with the learned potential PET-OMat"}, "ground_state": {"method": "r²SCAN", "program": "dft", "energy_above_hull_meV_per_atom": 0, "magnetic_order": "none"}, "notes_on_the_results": {"notes": ["Every transition is moved up by 0.56 eV, which makes the least direct gap 1.60 eV, as in HSE06. That is also its band gap.", "The transition across r²SCAN's least direct gap, at the zone-boundary point k = (0.5, 0.5, 0), is weak: its Kane energy 2|p|²/m is 0.77 eV, as a mean over polarisations (0.00 across c and 2.3 along c). No transition at that point up to 3.0 eV higher has a mean Kane energy of 1 eV.", "Some polarisation reaches 1 per μm at 1.60 eV, and at 1.81 eV all of them do, a spread of 0.22 eV. By axis, it is first reached at 1.81 eV across c and 1.60 eV along c.", "Up to 9 eV, the mean ε₂, smoothed by 0.1 eV, has 6 peaks, of which the lowest in energy and the most prominent are 3.1 at 2.4 eV, 4.3 at 3.8 eV, 5.8 at 5.9 eV and 7.4 at 6.8 eV.", "Light of 589 nm lies above the direct gap, so the index there is the real part of a complex one, which we haven't tested and which can change fast with the wavelength. The mean index doesn't rise from 656 nm to 486, where it is 2.67 and 2.26, so it has no Abbe number.", "Sunlight (AM1.5G) offers 25.6 mA/cm² above the band gap of 1.60 eV, of which a film 500 nm thick on a mirror, with no reflection at its front, absorbs 25.3. With only the radiative loss of a perfect absorber with that gap, a film's efficiency would be 30.2%.", "The remaining notes are on the crystal's structure and ground state.", "At its size, the gap in r²SCAN is typically 20 to 40% too narrow, by our tests, and can be under half the real one."]}, "run_times": {"this_property": ["HSE06 single point with band energies (8 atoms, 6×6×6 k-mesh, bands at 2 k-points): 24 s on 16 vCPUs (Intel Xeon).", "r²SCAN single point with independent-particle optics (8 atoms, 200 k-points, 100-point k-mesh for the optics, 59 bands, k·p interpolation between the k-points): 29 s on 4 vCPUs (Intel Xeon).", "r²SCAN single point with independent-particle optics (8 atoms, 200 k-points, 1 k-point for the optics, 26 empty bands): 12 s on 4 vCPUs (Intel Xeon).", "Together these used 9.1 vCPU-minutes."]}}